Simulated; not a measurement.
{"material": "amorphous SiO₂/largely crystalline HfO₂ with an oxide layer of Th", "family": "dipole layers between amorphous silica and largely crystalline hafnia", "design": {"dopant": "Th", "codopant": null, "share": 50}, "added_cations_1e14_per_cm2": {"Th": 7.26}, "method": "Learned potentials made this structure. NEP89 quenched the two films, and PET-MAD relaxed them, and then, with every mass set to 25 u, melted the middle of the stack at 5000 K, held it at 3200 K for 4.5 ps, cooled it to 1400 K in 9 ps and then to 100 K, and relaxed it. r²SCAN at 500 eV (PAW, Γ point, dipole correction) then relaxed it for up to 12 steps, towards 0.12 eV/Å. Atoms tagged 0 stayed where the potentials put them, and those tagged 2 moved as one body. The undoped stacks' and crystalline oxides' values were calculated beforehand in the DFT code, with the same PAW files. A threshold shift is the vacuum step of a blank, which is the same stack with a layer of HfO₂, less this stack's.", "check_against_measurements": "This method missed its check: for six elements, differences between mean shifts were 0.32 V off, where 0.25 was allowed and predicting no change gives 0.44. That supports a large change's direction, and not its size. The other quantities are unchecked. No measured shift was compared for Th.", "limits": "There is no silicon channel, gate metal or fixed charge, and the layer was put at the interface by hand. The potentials have no explicit long-range electrostatics. PET-MAD's energies favour large dipoles more than r²SCAN's do, so it probably exaggerates differences between layers. The slab's free faces can set its gap. The melt's height is fixed by an assumed volume for each oxide, which the added thickness mostly repeats.", "note": "This is one small glass. Its step scatters from glass to glass by 0.6 to 1.2 V, depending on the layer, so only the mean of many is a prediction. A state's shares are as the DFT code divides it among the atoms, and another division would give other shares.", "zero_of_the_shifts": "The blank only adds HfO₂ to HfO₂, which should shift nothing, yet its vacuum step lies 0.26 ± 0.05 V from that of the stack with no layer, for an unknown cause. So the zero of these shifts is unsure by about that much, and those from the blank were mostly more negative than the measured ones.", "threshold_shift_of_all_cells_V": {"mean": -0.469, "standard_error": 0.066, "cells": 127, "mean_from_the_stack_with_no_layer": -0.197}, "r2SCAN": {"vacuum_step_hafnia_less_silica_eV": -1.776, "slab_gap_eV": 3.946, "highest_filled_state_shares": {"O": 0.94, "Si": 0.03, "Hf": 0.0, "Th": 0.02}, "lowest_empty_state_shares": {"O": 0.4, "Si": 0.0, "Hf": 0.6, "Th": 0.01}, "threshold_shift_V": 0.425, "largest_force_left_eV_per_angstrom": 0.613, "dopants": {"Th": {"effective_coordination_number": 5.57, "oxygen_bond_angstrom": 2.341, "share_of_its_oxygens_on_Si": 0.5, "share_of_its_oxygens_on_Hf": 0.47}}, "Si_O_Si_bridges": 39, "oxygens_on_one_Si": 18, "O_O_bonds": 0}, "structure_from_the_learned_potentials": {"cell_angstrom": [10.5, 10.5, 30.0], "elements": "O O O O Si O O Si O Si O Si O O O O O Si Si O O Si Si Si O Si O O O Si O O O Si Si O O O Si O Si O O Si O Si O O Si O O O O O Si O O O O O O Si O Si Si O O O Si O O Si O O Hf O O O O O Hf O Hf Hf O O O Hf Hf O Hf Hf O O Hf Hf O O O O O O O O O Hf O O Hf Hf O O O O O O O Hf O O O Hf Hf Hf O Hf Hf O O O Hf O O O Hf O O O Hf O Hf O Hf O O Th O O Th O O O Th O Th O O O O O Th Th O O O O Th Th", "tags": "111010101100111010101010011111110101000001110000000000011001110011110001112212122212112122222111111122121221212212112121112111222212211221112122111111111111111111111111", "positions_angstrom": [[3.61, 5.202, 11.867], [7.945, 8.068, 10.081], [1.757, 2.604, 12.111], [5.884, 2.443, 5.701], [2.538, 1.217, 11.701], [0.564, 1.267, 5.616], [6.358, 0.332, 13.55], [8.22, 1.629, 8.501], [8.958, 5.852, 9.209], [4.436, 5.124, 10.483], [4.979, 0.571, 7.466], [3.121, 4.092, 7.883], [3.996, 6.659, 13.918], [0.543, 8.982, 10.05], [1.373, 7.964, 12.426], [8.508, 2.124, 5.461], [7.364, 7.568, 12.626], [9.2, 8.319, 6.078], [1.484, 7.989, 9.195], [8.0, 7.351, 5.472], [5.787, 0.936, 10.088], [5.835, 0.018, 8.719], [8.556, 7.895, 11.618], [1.862, 1.843, 8.978], [3.276, 1.653, 5.832], [4.436, 7.784, 9.249], [8.388, 2.108, 10.006], [3.405, 4.823, 9.288], [0.526, 2.026, 9.929], [9.016, 6.866, 16.286], [0.218, 4.431, 10.976], [0.997, 6.474, 9.6], [7.012, 6.582, 7.749], [10.17, 5.79, 10.265], [3.934, 6.487, 6.37], [2.982, 8.236, 9.788], [9.583, 1.3, 7.698], [5.411, 6.386, 5.676], [4.66, 1.943, 6.65], [0.157, 7.94, 5.429], [6.974, 6.236, 6.148], [9.495, 9.174, 12.098], [5.382, 0.95, 18.55], [0.282, 2.8, 11.357], [1.915, 0.639, 7.886], [9.534, 1.0, 6.094], [1.792, 3.168, 8.015], [2.84, 7.321, 5.511], [8.152, 7.243, 8.709], [7.395, 0.229, 8.313], [2.162, 9.77, 5.625], [4.149, 7.168, 7.812], [7.429, 4.682, 5.829], [3.195, 5.057, 6.596], [1.643, 8.293, 6.008], [1.404, 0.062, 11.933], [5.055, 6.648, 10.235], [9.048, 9.944, 5.827], [7.467, 2.858, 7.743], [9.631, 2.432, 12.42], [8.744, 1.05, 15.392], [4.943, 1.222, 13.704], [4.41, 3.12, 7.74], [1.981, 0.748, 6.241], [3.493, 7.0, 15.419], [2.971, 1.453, 10.118], [5.464, 8.991, 9.054], [3.828, 0.81, 12.565], [7.337, 3.072, 6.135], [9.196, 7.953, 7.681], [1.437, 8.235, 7.605], [0.618, 9.18, 11.679], [3.862, 8.45, 15.982], [0.533, 8.688, 20.811], [2.195, 0.582, 24.143], [0.442, 6.98, 24.568], [2.428, 0.973, 18.606], [2.198, 9.829, 22.559], [7.31, 8.677, 20.881], [5.696, 9.836, 22.556], [9.194, 0.583, 24.141], [5.695, 7.309, 22.756], [9.285, 10.036, 20.331], [5.695, 0.586, 24.14], [6.26, 5.704, 15.058], [9.617, 0.586, 18.48], [5.695, 2.059, 22.75], [0.46, 2.144, 18.926], [7.446, 8.423, 23.039], [7.446, 4.54, 24.512], [5.694, 5.835, 24.144], [0.446, 3.168, 23.041], [3.946, 4.54, 24.516], [7.556, 3.267, 16.404], [7.284, 7.511, 19.12], [7.734, 9.987, 14.919], [7.647, 5.919, 20.268], [2.25, 6.186, 18.79], [9.164, 3.174, 18.969], [6.595, 10.252, 16.475], [0.445, 4.538, 24.513], [9.196, 7.304, 22.747], [7.693, 4.107, 13.082], [7.448, 6.983, 24.566], [9.14, 8.433, 19.043], [7.446, 3.172, 23.039], [2.195, 7.301, 22.753], [0.46, 3.425, 20.889], [3.944, 8.421, 23.043], [9.127, 4.472, 20.48], [7.445, 9.79, 24.514], [0.444, 9.788, 24.51], [7.39, 3.517, 21.018], [2.195, 2.051, 22.752], [3.99, 0.772, 20.642], [3.932, 8.693, 20.901], [3.943, 6.981, 24.571], [5.768, 4.768, 20.491], [9.196, 2.054, 22.752], [2.102, 3.547, 18.975], [0.199, 5.903, 20.227], [2.088, 4.872, 20.478], [3.944, 3.172, 23.041], [3.896, 7.368, 19.354], [9.2, 5.574, 15.315], [2.262, 10.158, 20.395], [2.194, 5.832, 24.145], [5.694, 4.587, 22.558], [3.944, 1.731, 24.567], [3.946, 9.79, 24.516], [3.943, 2.398, 19.098], [7.444, 1.733, 24.565], [9.192, 9.832, 22.556], [3.949, 3.498, 20.839], [5.719, 10.17, 20.416], [9.196, 4.581, 22.555], [0.445, 1.73, 24.571], [3.922, 5.928, 16.573], [0.555, 7.5, 19.026], [5.56, 6.192, 18.888], [9.195, 5.834, 24.139], [0.522, 0.726, 20.525], [0.446, 8.418, 23.038], [2.197, 4.58, 22.56], [10.374, 6.862, 17.256], [1.823, 5.903, 13.07], [0.425, 2.919, 16.969], [1.054, 4.235, 14.462], [5.882, 4.738, 16.918], [3.88, 5.975, 20.77], [5.748, 4.237, 10.828], [1.912, 6.611, 15.266], [7.7, 1.551, 17.816], [7.513, 0.589, 20.088], [4.268, 10.322, 16.938], [5.528, 8.765, 18.85], [5.401, 2.721, 13.329], [9.634, 6.632, 11.567], [5.803, 3.488, 18.949], [8.678, 8.292, 15.537], [6.093, 5.679, 13.0], [6.879, 2.299, 11.55], [2.319, 8.744, 18.841], [4.285, 0.977, 15.152], [3.89, 3.249, 17.139], [7.749, 6.592, 17.352], [1.922, 4.504, 16.666], [9.263, 3.415, 14.68]]}, "structure_after_r2SCAN": {"cell_angstrom": [10.5, 10.5, 30.0], "elements": "O O O O Si O O Si O Si O Si O O O O O Si Si O O Si Si Si O Si O O O Si O O O Si Si O O O Si O Si O O Si O Si O O Si O O O O O Si O O O O O O Si O Si Si O O O Si O O Si O O Hf O O O O O Hf O Hf Hf O O O Hf Hf O Hf Hf O O Hf Hf O O O O O O O O O Hf O O Hf Hf O O O O O O O Hf O O O Hf Hf Hf O Hf Hf O O O Hf O O O Hf O O O Hf O Hf O Hf O O Th O O Th O O O Th O Th O O O O O Th Th O O O O Th Th", "tags": "111010101100111010101010011111110101000001110000000000011001110011110001112212122212112122222111111122121221212212112121112111222212211221112122111111111111111111111111", "positions_angstrom": [[3.594, 5.267, 11.803], [7.953, 8.121, 10.038], [1.643, 2.767, 12.086], [5.884, 2.443, 5.701], [2.438, 1.382, 11.726], [0.564, 1.267, 5.616], [6.204, 0.77, 13.51], [8.22, 1.629, 8.501], [8.924, 5.857, 9.205], [4.391, 5.156, 10.412], [4.979, 0.571, 7.466], [3.121, 4.092, 7.883], [3.774, 6.759, 13.862], [0.558, 9.173, 9.967], [1.357, 8.124, 12.292], [8.508, 2.124, 5.461], [7.288, 7.71, 12.536], [9.2, 8.319, 6.078], [1.472, 8.09, 9.199], [8.0, 7.351, 5.472], [5.764, 0.954, 10.072], [5.835, 0.018, 8.719], [8.526, 7.999, 11.586], [1.862, 1.843, 8.978], [3.276, 1.653, 5.832], [4.423, 7.821, 9.23], [8.388, 2.108, 10.003], [3.326, 4.885, 9.256], [0.503, 2.044, 9.918], [8.709, 7.242, 16.133], [0.137, 4.488, 10.915], [0.956, 6.598, 9.675], [7.012, 6.582, 7.749], [10.121, 5.866, 10.259], [3.934, 6.487, 6.37], [2.982, 8.302, 9.771], [9.583, 1.3, 7.698], [5.411, 6.386, 5.676], [4.66, 1.943, 6.65], [0.157, 7.94, 5.429], [6.974, 6.236, 6.148], [9.457, 9.291, 12.0], [4.878, 1.472, 18.26], [0.172, 2.863, 11.308], [1.915, 0.639, 7.886], [9.534, 1.0, 6.094], [1.792, 3.168, 8.015], [2.84, 7.321, 5.511], [8.152, 7.243, 8.709], [7.395, 0.229, 8.313], [2.162, 9.77, 5.625], [4.149, 7.168, 7.812], [7.429, 4.682, 5.829], [3.195, 5.057, 6.596], [1.643, 8.293, 6.008], [1.313, 0.225, 11.96], [5.029, 6.687, 10.227], [9.048, 9.944, 5.827], [7.467, 2.858, 7.743], [9.512, 2.559, 12.384], [8.414, 1.479, 15.376], [4.805, 1.693, 13.701], [4.41, 3.12, 7.74], [1.981, 0.748, 6.241], [3.164, 7.591, 15.149], [2.947, 1.532, 10.155], [5.481, 8.992, 9.04], [3.691, 1.071, 12.669], [7.337, 3.072, 6.135], [9.196, 7.953, 7.681], [1.437, 8.235, 7.605], [0.571, 9.342, 11.601], [3.414, 9.19, 15.149], [0.094, 9.246, 20.595], [1.74, 1.139, 23.903], [-0.012, 7.537, 24.327], [1.964, 1.525, 18.362], [1.744, 10.386, 22.319], [6.844, 9.194, 20.642], [5.241, 10.393, 22.315], [8.74, 1.14, 23.901], [5.241, 7.866, 22.516], [8.848, 10.599, 20.085], [5.24, 1.143, 23.9], [6.121, 6.244, 14.915], [9.139, 1.128, 18.28], [5.24, 2.616, 22.51], [0.006, 2.672, 18.659], [6.992, 8.98, 22.799], [6.991, 5.097, 24.272], [5.24, 6.392, 23.904], [-0.008, 3.725, 22.801], [3.492, 5.096, 24.276], [7.043, 3.747, 16.198], [6.884, 8.03, 18.917], [7.479, 10.378, 14.909], [7.239, 6.453, 20.078], [1.784, 6.705, 18.626], [8.723, 3.726, 18.737], [6.285, 10.552, 16.412], [-0.009, 5.095, 24.272], [8.741, 7.861, 22.506], [7.584, 4.342, 12.958], [6.994, 7.54, 24.326], [8.731, 8.968, 18.817], [6.992, 3.729, 22.798], [1.741, 7.858, 22.513], [0.007, 3.965, 20.678], [3.49, 8.978, 22.803], [8.692, 5.014, 20.249], [6.991, 10.347, 24.274], [-0.011, 10.345, 24.27], [6.949, 4.036, 20.779], [1.741, 2.608, 22.512], [3.537, 1.306, 20.397], [3.499, 9.213, 20.637], [3.489, 7.538, 24.331], [5.342, 5.26, 20.253], [8.742, 2.611, 22.512], [1.599, 4.082, 18.739], [-0.247, 6.444, 20.041], [1.637, 5.383, 20.256], [3.49, 3.729, 22.801], [3.47, 7.832, 19.079], [8.996, 5.905, 15.266], [1.83, 10.711, 20.137], [1.74, 6.389, 23.905], [5.24, 5.144, 22.317], [3.49, 2.288, 24.327], [3.492, 10.346, 24.276], [3.467, 2.982, 18.758], [6.99, 2.29, 24.325], [8.738, 10.389, 22.316], [3.5, 4.013, 20.553], [5.228, 10.68, 20.176], [8.742, 5.138, 22.315], [-0.009, 2.286, 24.33], [3.613, 7.018, 16.648], [0.134, 8.043, 18.869], [5.196, 6.705, 18.738], [8.74, 6.391, 23.898], [0.089, 1.269, 20.293], [-0.008, 8.974, 22.798], [1.743, 5.137, 22.32], [10.073, 7.269, 17.102], [1.712, 6.041, 12.849], [-0.048, 3.485, 16.73], [0.825, 4.62, 14.354], [5.445, 5.353, 16.708], [3.444, 6.49, 20.531], [5.705, 4.269, 10.655], [1.616, 7.063, 15.012], [7.19, 2.141, 17.664], [7.028, 1.1, 19.875], [3.934, 10.604, 16.72], [5.079, 9.262, 18.575], [5.222, 3.15, 13.181], [9.59, 6.712, 11.565], [5.394, 3.994, 18.68], [8.446, 8.661, 15.367], [5.942, 5.86, 12.874], [6.815, 2.429, 11.473], [1.892, 9.265, 18.582], [4.25, 1.617, 15.209], [3.4, 4.112, 16.943], [7.435, 7.053, 17.199], [1.352, 5.264, 16.522], [9.037, 3.729, 14.597]]}, "run_times": ["melt and quench of 2 cells with the learned potential PET-MAD, 64 runs (168 atoms): 2,776 to 5,001 s each on 4 vCPUs (AMD EPYC, Intel Xeon).", "r²SCAN relaxation, 127 runs (168 atoms): 162 to 802 s each on 16 vCPUs (AMD EPYC, Intel Xeon).", "HSE06 single point, 4 runs (168 atoms): 509 to 933 s each on 16 vCPUs (AMD EPYC, Intel Xeon)."]}